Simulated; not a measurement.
{"formula": "Fr2CrI4", "space_group": "I4/mmm", "property": "plasma frequency and Fermi velocity", "method": {"name": "r²SCAN+U+rVV10 (U = 1 eV on Cr)", "program": "The DFT code and BoltzTraP2 26.3.1", "known_error": "In our tests on 28 metals, its plasma frequencies missed the measured ones by 13% in the median and were mostly too high, most of all in the magnets Fe and FeSn, at 1.7 and 2.6 times the measured."}, "notes": ["BoltzTraP2 interpolated the bands from 180 irreducible k-points. The sums over the Fermi surface are at 300 K, without spin–orbit coupling. The plasma frequency is Drude's, unscreened. All electrons are taken to have one mean free path λ, which isn't calculated. Correlations that make electrons heavier are left out.", "These figures depend on the U, and this method can leave a real Mott insulator metallic.", "These are the figures of the magnetic order that is given, and can change much with that order.", "The remaining notes are on the crystal's structure and ground state.", "Nearly all the compounds of Fr from which the hull is built are copies of like elements' compounds, so a missing competing phase is likelier than usual.", "r²SCAN+U+rVV10 can choose the wrong magnetic order, or give one to a crystal that really has none."], "caution": "The crystal's structure or ground state is in some doubt; see the notes after the results.", "values": {"plasma_frequency_eV": 1.56, "rms_fermi_velocity_1e5_m_per_s": 6.23, "resistivity_times_mean_free_path_1e-16_ohm_m2": 128, "lowest_plasma_frequency_eV": 0.25, "highest_plasma_frequency_eV": 1.91, "resistivity_times_mean_free_path_along_best_axis_1e-16_ohm_m2": 86.4, "resistivity_times_mean_free_path_along_worst_axis_1e-16_ohm_m2": null, "spin_polarisation_of_current_percent": 100}, "structure": {"cell": {"a": 5.805, "c": 18.706}, "sites": [["Fr", "4e", 0, 0, 0.3588], ["Cr", "2a", 0, 0, 0], ["I", "4c", 0, 0.5, 0], ["I", "4e", 0, 0, 0.1512]], "relaxed_in": "r²SCAN+U+rVV10 (U = 1 eV on Cr)", "starting_structure": "a guess, made by putting other elements into another crystal's structure, with its cell estimated from like compounds, by learned potentials and a fit to DFT's volumes"}, "ground_state": {"method": "r²SCAN+U+rVV10", "program": "dft", "energy_above_hull_meV_per_atom": 21, "magnetic_order": "ferromagnetic", "kind_of_order_is_decided_in_this_method": false}, "notes_on_the_results": {"notes": ["The plasma frequency is 1.91 eV in the ab plane and 0.25 along c, with a root mean square of 1.56.", "The resistivity times λ is 86.4 × 10⁻¹⁶ Ω m² in the ab plane and 3900 along c, with a harmonic mean of 128. A product of over 999 isn't given as a value, since it is only rough, and the k-mesh's noise can make it far too low.", "The mean plasma frequency is 1.56 eV for the majority spin and 0.00 eV for the minority spin, which add in squares. In these sums the two spins have 0.11 and 0.00 states per eV and atom. With one relaxation time, the current's spin polarisation is 100%, in favour of the majority spin.", "The remaining notes are on the crystal's structure and ground state.", "The magnetic order is undecided, since the lowest states are too close to rank with confidence.", "The Cr ions lie on a symmetry axis and, by a rough count from the net moment, may have their d level partly filled, and no run started from a Jahn–Teller distortion that alternates from ion to ion. So r²SCAN+U+rVV10 could have missed a gap that needs such a distortion, or an order of the orbitals or charges.", "The crystal comes out as a metal with its U, which suits insulators: a U favours moments, and an order of charges or orbitals that would open a gap can be missed."]}, "run_times": {"this_property": ["r²SCAN+U+rVV10 single point with band energies, 5 runs (7 atoms, 288 k-points, spin-polarised): from 46 s (bands at 30 k-points) to 2.1 min (bands at 320 k-points) on 16 vCPUs (Intel Xeon), summing to 6.9 min.", "BoltzTraP2, band interpolation and Boltzmann transport, 3 runs (7 atoms, 2 bands): from 2 s (30 irreducible k-points) to 2 s (180 irreducible k-points) on 4 vCPUs (Intel Xeon), summing to 6 s.", "Together these used 1.8 vCPU-hours."]}}